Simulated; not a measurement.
{"formula": "In2HfO5", "space_group": "Pnma", "property": "lattice thermal conductivity", "of": {"temperature_K": 600}, "method": {"name": "the phonons' Boltzmann equation with three-phonon, four-phonon and isotope scattering, and wave-like tunnelling between branches, on forces from r²SCAN", "program": "The DFT code, phono3py 4.13 and FourPhonon 1.3, with our own scripts for the force constants", "known_error": "In our tests near 300 K, some in PBEsol, crystals that were too anharmonic for this method or had imaginary modes came out at 0.3 to 4 times the measured value."}, "notes": ["The crystal is taken as perfectly ordered, and any mixing of its elements on one kind of site, as in a solid solution, would usually lower the conductivity, and greatly if their masses differ widely.", "An element's sites are numbered in the order in which the structure lists them.", "Wavevectors q are in the reciprocal axes of the conventional cell.", "The values leave out spin–orbit coupling.", "The remaining notes are on the crystal's structure and ground state.", "The gap of an oxide of Zn, Cd, In or tetravalent Sn in r²SCAN is often half the real one."], "caution": "Some of these results are doubtful; see the notes after them.", "structure": {"cell": {"a": 7.367, "b": 3.629, "c": 15.323}, "sites": [["In", "4c", 0.0967, 0.25, 0.0859], ["In", "4c", 0.1698, 0.25, 0.7408], ["Hf", "4c", 0.1123, 0.25, 0.4231], ["O", "4c", 0.2643, 0.25, 0.3173], ["O", "4c", 0.3576, 0.25, 0.5012], ["O", "4c", 0.3711, 0.25, 0.15], ["O", "4c", 0.408, 0.25, 0.9668], ["O", "4c", 0.4316, 0.25, 0.6787]], "relaxed_in": "r²SCAN", "starting_structure": "a calculated one from the Alexandria database"}, "values": {"conductivity_W_per_m_K": null}, "ground_state": {"method": "r²SCAN", "program": "dft", "energy_above_hull_meV_per_atom": 109, "magnetic_order": "none"}, "notes_on_the_results": {"notes": ["The conductivity isn't settled, since at 600 K the calculated widths of its phonons are on average 12.4% of their frequencies, and we trust this perturbation theory only up to 8%. The fitted force constants give no imaginary phonon.", "The solution itself came to 1.74 W/(m K), as a mean over directions. That and the figures below may be far off, and count as no values. In our tests, crystals that were too anharmonic mostly came out at 0.4 to 0.9 times their measured conductivities, but CuI at 4 times. The force constants were fitted to the forces in 46 randomly displaced supercells, with Born charges found by perturbation theory with r²SCAN.", "By direction, the solution came to 1.84 W/(m K) along a, 1.91 along b and 1.47 along c.", "The heat capacity is 3.03 MJ/(m³ K). In displacements as large as classical thermal motion's, the cubic forces are 21% of the harmonic ones. The strongest bonds set that figure, which says little of a loosely held atom. Over all the modes, most of which carry little heat, the phonons' widths are on average 12.4% of their frequencies. Four-phonon collisions make 17% of the scattering of those that carry the heat.", "Half of the heat is carried by phonons below 53 cm⁻¹, and nine tenths below 558, in a spectrum that reaches 920. Half is carried by free paths of over 5.1 nm, in modes that hold 0.63% of the heat capacity. Half is carried by phonons that are faster than 2.6 km/s, and half by those that live longer than 1.9 ps. These medians follow whichever modes still carry the heat, so more scattering can raise them.", "By frequency, in steps of 100 cm⁻¹ from zero, the shares of the heat are 67, 13, 3, 3, 2, 3, 1 and 3%, with 5% above 800. By branch, counted from the lowest at each wavevector, the first 6 carry 14, 28, 7, 2, 7 and 1%, and the other 90 together 40%.", "These are the 8 modes with the largest shares of the heat on this mesh of 165 wavevectors, each with its number of equivalent wavevectors, its frequency, speed and lifetime, and their joint share: branch 2 at q = (1/5, 0, 0), ×2, 29 cm⁻¹, 3.0 km/s, 25 ps, 6.5%; branch 2 at q = (0, 1/11, 0), ×2, 26 cm⁻¹, 2.9 km/s, 24 ps, 5.0%; branch 2 at q = (1/5, 0, 1/3), ×4, 34 cm⁻¹, 2.6 km/s, 13 ps, 4.2%; branch 1 at q = (1/5, 0, 1/3), ×4, 34 cm⁻¹, 2.8 km/s, 8.5 ps, 3.1%; branch 3 at q = (1/5, 0, 0), ×2, 47 cm⁻¹, 4.5 km/s, 5.1 ps, 3.0%; branch 1 at q = (1/5, 0, 0), ×2, 27 cm⁻¹, 2.9 km/s, 13 ps, 2.9%; branch 5 at q = (0, 0, 1/3), ×2, 43 cm⁻¹, 3.7 km/s, 9.4 ps, 2.9%; branch 2 at q = (1/5, 1/11, 1/3), ×8, 41 cm⁻¹, 2.5 km/s, 5.7 ps, 2.7%. The modes nearest Γ also stand for the longer waves that the mesh misses, so their shares, and those of the lowest frequencies, depend on the mesh. The four-phonon rates are sampled at random, so the lifetime and share of a mode that is scattered mostly that way can be far off.", "It would be 13% higher without four-phonon scattering, the same with one isotope of each element, and the same by relaxation times. Tunnelling between modes gives 48% of it, or 0.83 W/(m K), which is left out of the shares of the heat above. Our own correction for the longest sound waves, which phono3py's mesh samples poorly, gives 10% of the conductivity. In grains of 100 nm, whose walls scatter every phonon, it is 1.60 W/(m K), or 92% as much. That includes 0.83 W/(m K) of tunnelling, which was calculated again with the walls' scattering added to the modes' widths. Of the heat in those grains, tunnelling aside, half is carried below 65 cm⁻¹ and nine tenths below 660, and the lowest three branches carry 42%. With tunnelling, the conductivity within such a grain is 1.64 W/(m K) along a, 1.80 along b and 1.37 along c. Tunnelling isn't calculated again for the mean values without four-phonon scattering and with one isotope of each element, but is held at 0.83 W/(m K).", "By the fitted force constants, the lowest optical mode at Γ is 47 cm⁻¹, moving the atoms mostly along b, with 58% of its kinetic energy on Hf, 28% on In (28% on In1) and 14% on O; and the lowest mode of the waves that double the cell, at q = (0, 0, 1/2), is 26 cm⁻¹, moving the atoms mostly along b, with 45% of its kinetic energy on In (24% on In1 and 21% on In2), 39% on Hf and 16% on O. Under 40 cm⁻¹ the fit can be off by tens of cm⁻¹, and can hide a weak instability. A mode can be low because its atoms are heavy, so these shares needn't show which atom is held most loosely.", "At 600 K its phonons are strongly damped. Heat then also shifts their frequencies, which is left out, and can change the value by a third or more.", "A separate calculation of its harmonic spectrum, by frozen waves, found no imaginary mode at its own wavevectors."]}, "run_times": {"this_property": ["Drawing of randomly displaced supercells: 2 s on 4 vCPUs (Intel Xeon).", "r²SCAN single point, 50 runs: from 12 s (96 atoms, 4 k-points) to 56 s (160 atoms, 4 k-points) on 16 vCPUs, summing to 19 min.", "r²SCAN DFPT permittivity and Born charges with their ground state (32 atoms, 36 k-points, further k-points of its own for the field's response): 78 s on 16 vCPUs (AMD EPYC).", "phono3py and FourPhonon, phonon Boltzmann transport with three-phonon scattering and randomly sampled four-phonon processes, after a fit of force constants to given forces (32 atoms, 165 three-phonon q-points): 7.2 min on 16 vCPUs (Intel Xeon).", "Together these used 7.4 vCPU-hours."]}}